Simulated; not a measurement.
{"formula": "Tl3Zn2VF9", "space_group": "P-3m1", "property": "Bader charges", "method": {"name": "r²SCAN+U (U = 1 eV on V), with Bader's analysis of the density", "program": "our DFT code", "known_error": "In our tests on over 100 crystals, our DFT code's and VASP's mean charges of an element differed by 0.01 e in the median, and by about 0.3 e at most, in perchlorates, where our DFT code's match a calculation with all the electrons."}, "notes": ["A Bader charge is not an oxidation state: in a salt it's usually smaller, and in an alloy it also counts how the atoms share the space.", "Our own script averages the atoms' charges, and gives any maximum of the density on a bond between two like atoms of a non-metal or metalloid to those atoms.", "The values leave out spin–orbit coupling.", "The remaining notes are on the crystal's structure and ground state.", "In our tests on five chlorides and bromides, the gap in r²SCAN with a U was up to 1.5 eV too narrow. We have tested no fluoride, whose gap may be several eV too narrow.", "With spin–orbit coupling a gap in r²SCAN+U is usually too narrow, so it needn't be nearer the real one than the gap without.", "r²SCAN+U can choose the wrong magnetic order, or give one to a crystal that really has none."], "caution": "The crystal's structure or ground state is in some doubt; see the notes after the results.", "structure": {"cell": {"a": 5.86, "c": 7.18}, "sites": [["Tl", "1a", 0, 0, 0], ["Tl", "2d", "1/3", "2/3", 0.3327], ["Zn", "2d", "1/3", "2/3", 0.8361], ["V", "1b", 0, 0, 0.5], ["F", "3e", 0.5, 0, 0], ["F", "6i", 0.1692, 0.8308, 0.6704]], "relaxed_in": "r²SCAN+U (U = 1 eV on V)", "starting_structure": "a calculated one from the Alexandria database"}, "values": {"mean_charges_e": {"Tl": 0.88, "Zn": 1.52, "V": 1.62, "F": -0.81}, "mean_basin_volumes_Å3": {"Tl": 24.2, "Zn": 8.5, "V": 10.1, "F": 12.6}}, "ground_state": {"method": "r²SCAN+U", "program": "our DFT code", "energy_above_hull_meV_per_atom": 1, "magnetic_order": "ferromagnetic", "kind_of_order_is_decided_in_this_method": false}, "notes_on_the_results": {"notes": ["The remaining notes are on the crystal's structure and ground state.", "The magnetic order is undecided, since the lowest states are too close to rank with confidence."]}, "run_times": {"this_property": ["Our DFT code, r²SCAN+U single point with Bader charges (15 atoms, 288 k-points, spin-polarised): 21 s on 16 vCPUs (Intel Xeon)."]}}